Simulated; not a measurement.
{"formula": "SrPtAuSn2", "space_group": "P4/nmm", "property": "surface energy and work function", "of": {"face": "(1 0 1)", "terminations": ["AuSn, with PtSn at 0.55 Å beneath it as cut", "2 Sr, with AuSn at 1.08 Å beneath it as cut"]}, "method": {"name": "r²SCAN on a slab", "program": "dft", "known_error": "In our r²SCAN tests, work functions were 0.2 eV too low on average and up to 0.7 (37 faces of 16 crystals), and five elements' mean surface energies within 21% of measurement; compounds' are untested."}, "notes": ["The surface stress is rough: in our test on one face of a metal, it went from 0.8 to 1.9 N/m with the mesh and the thickness.", "The cut breaks 14.4 Sr–Sn (3.54 to 3.61 Å), 7.2 Sr–Au (3.55 Å), 7.2 Sr–Pt (3.64 Å), 3.6 Au–Au (3.34 Å), 3.6 Au–Sn (2.78 Å) and 3.6 Pt–Sn (2.69 Å) bonds per nm², for the two new faces together.", "The slab's two sides differ, so its energy and stress are their means, and any pair of numbers is in the order of the terminations.", "The slab is bare and stoichiometric. A learned potential (PET-OMat) chose its cut and starting positions, from which r²SCAN relaxed it, with its middle held. A reconstruction may have been missed, and no other thickness was tried.", "The values leave out spin–orbit coupling."], "caution": "Some of these results are doubtful; see the notes after them.", "structure": {"origin_choice": 2, "cell": {"a": 4.723, "c": 10.766}, "sites": [["Sr", "2c", 0.25, 0.25, 0.2459], ["Pt", "2c", 0.25, 0.25, 0.6194], ["Au", "2a", 0.75, 0.25, 0], ["Sn", "2b", 0.75, 0.25, 0.5], ["Sn", "2c", 0.25, 0.25, 0.8633]], "relaxed_in": "r²SCAN", "starting_structure": "a guess, made by putting other elements into another crystal's structure, and relaxing or resizing it with learned potentials", "slab": {"atoms": 30, "thickness_A": 13.0, "surface_cell": {"a": 4.72, "b": 11.76, "gamma": 90.0}}}, "values": {"mean_surface_energy_J_per_m2": 0.85, "work_function_eV": [4.55, 2.3], "mean_tensile_surface_stress_averaged_over_directions_N_per_m": 0.8, "outer_atoms_move_out_from_slab_middle_A": [{"Au": -0.4, "Sn": -0.06}, {"Sr": -0.37}]}, "ground_state": {"method": "r²SCAN", "program": "dft", "energy_above_hull_meV_per_atom": 0, "magnetic_order": "none"}, "notes_on_the_results": {"notes": ["Another cut of this face gives 0.84 J/m².", "Another cut of this face, which the learned potential puts about as low or lower, wasn't calculated to the end or failed a check."]}, "run_times": {"this_property": ["The learned potential PET-OMat, first guess at the structure, which DFT may not use (10 atoms): 10 s on 4 vCPUs (AMD EPYC).", "The learned potential PET-OMat, screening and relaxations of candidate slabs, 4 runs (at most 112 atoms): from 28 s (1 face) to 4.9 min (13 faces) on 16 vCPUs, summing to 7.5 min.", "r²SCAN relaxation in a fixed cell, 6 runs (cell with vacuum): from 14 s (10 atoms, 64 k-points, 5 steps) to 2.5 min (30 atoms, 32 k-points, 9 steps) on 16 vCPUs, summing to 8.4 min.", "r²SCAN single point, 10 runs: from 23 s (10 atoms, 1,008 k-points) to 4.0 min (60 atoms, 30 k-points, cell with vacuum) on 16 vCPUs, summing to 11 min.", "r²SCAN single point (10 atoms, 144 k-points, cell with vacuum): 82 s on 4 vCPUs (Intel Xeon).", "Together these used 7.3 vCPU-hours.", "These runs were for 6 cuts of its faces together."]}}